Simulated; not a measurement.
{"formula": "Ba2CrTaO6", "space_group": "Fm-3m", "property": "lattice thermal conductivity", "of": {"temperature_K": 600}, "method": {"name": "the phonons' Boltzmann equation with three-phonon, four-phonon and isotope scattering but none by spins, and wave-like tunnelling between branches, on forces from r²SCAN+U", "program": "The DFT code, phono3py 4.13 and FourPhonon 1.3, with our own scripts for the force constants", "known_error": "In our test of r²SCAN near 300 K on 44 crystals that are bonded in three dimensions, it lay typically 13% above single crystals' measured values and 50% above polycrystals', and one in ten was off by a factor of 2. None of those was a metal or a magnet, or held hydrogen."}, "notes": ["The crystal is taken as perfectly ordered, and any mixing of its elements on one kind of site, as in a solid solution, would usually lower the conductivity, and greatly if their masses differ widely.", "The conductivity is a mean over directions, for the perfect lattice as it is at 0 K, whether or not that survives to this temperature.", "The force constants were fitted to the forces in 26 randomly displaced supercells, with Born charges found by perturbation theory with PBEsol+U, on the crystal as relaxed in that, with a U of 2.8 eV on Cr.", "The strongest bonds set the cubic forces' share, which says little of a loosely held atom.", "The carriers' medians are weighted by the heat that each mode carries, and that of the free path needn't be the product of the other two. These medians follow whichever modes still carry the heat, so more scattering can raise them.", "Branches are counted from the lowest at each wavevector.", "The phonons' mesh has 729 wavevectors, and a listed mode's share of the heat is that of all its equivalent wavevectors together. The modes nearest Γ also stand for the longer waves that the mesh misses, so their shares, and those of the lowest frequencies, depend on the mesh.", "Tunnelling between branches is in the conductivity, and is left out of the shares of the heat and of the medians.", "The heat capacity and the diffusivity too are the vibrations' alone.", "Wavevectors q are in the reciprocal axes of the conventional cell.", "The values leave out spin–orbit coupling.", "The remaining notes are on the crystal's structure and ground state.", "In our tests on oxides, the gap in r²SCAN with a U missed measured ones by 0.5 eV on average, and was about as often too wide as too narrow.", "r²SCAN+U can choose the wrong magnetic order, or give one to a crystal that really has none."], "caution": "The crystal's structure or ground state is in some doubt; see the notes after the results.", "values": {"conductivity_W_per_m_K": 5.3, "isotopically_pure_conductivity_W_per_m_K": 5.3, "conductivity_in_100_nm_grains_W_per_m_K": 3.9, "frequency_below_which_heat_is_carried_in_100_nm_grains_cm-1": {"50%": 91, "90%": 345}, "percent_of_heat_by_the_lowest_three_branches_in_100_nm_grains": 58, "lattice_thermal_diffusivity_mm2_per_s": 1.8, "isochoric_heat_capacity_MJ_per_m3_K": 2.97, "heat_carriers": {"median_free_path_nm": 25, "median_speed_km_per_s": 3.0, "median_lifetime_ps": 7.9, "percent_of_heat_capacity_that_carries_half_the_heat": 0.74}, "frequency_below_which_heat_is_carried_cm-1": {"50%": 79, "90%": 305}, "percent_of_heat_by_frequency_cm-1": {"0 to 50": 21, "50 to 100": 47, "100 to 150": 7, "150 to 200": 8, "200 to 250": 3, "250 to 300": 4, "300 to 350": 3, "350 to 400": 4, "over 400": 3}, "percent_of_heat_by_branch": {"1": 19, "2": 23, "3": 28, "4": 1, "5": 1, "6": 2, "7 to 30": 26}, "modes_that_carry_the_most_heat": [{"branch": 3, "at": "q = (1/9, 1/9, 1/9)", "equivalent_wavevectors": 8, "frequency_cm-1": 51, "speed_km_per_s": 6.2, "lifetime_ps": 23, "percent_of_heat": 11.0}, {"branch": 3, "at": "q = (1/3, 1/9, 1/9)", "equivalent_wavevectors": 24, "frequency_cm-1": 91, "speed_km_per_s": 5.0, "lifetime_ps": 8.1, "percent_of_heat": 5.5}, {"branch": 3, "at": "q = (2/9, 2/9, 0)", "equivalent_wavevectors": 12, "frequency_cm-1": 80, "speed_km_per_s": 5.5, "lifetime_ps": 10, "percent_of_heat": 4.5}, {"branch": 2, "at": "q = (2/9, 0, 0)", "equivalent_wavevectors": 6, "frequency_cm-1": 35, "speed_km_per_s": 3.6, "lifetime_ps": 38, "percent_of_heat": 4.5}, {"branch": 1, "at": "q = (2/9, 0, 0)", "equivalent_wavevectors": 6, "frequency_cm-1": 35, "speed_km_per_s": 3.6, "lifetime_ps": 38, "percent_of_heat": 4.5}, {"branch": 1, "at": "q = (1/9, 1/9, 1/9)", "equivalent_wavevectors": 8, "frequency_cm-1": 29, "speed_km_per_s": 3.5, "lifetime_ps": 23, "percent_of_heat": 3.8}, {"branch": 2, "at": "q = (1/9, 1/9, 1/9)", "equivalent_wavevectors": 8, "frequency_cm-1": 29, "speed_km_per_s": 3.5, "lifetime_ps": 23, "percent_of_heat": 3.8}, {"branch": 2, "at": "q = (1/3, 1/9, 1/9)", "equivalent_wavevectors": 24, "frequency_cm-1": 55, "speed_km_per_s": 3.1, "lifetime_ps": 12, "percent_of_heat": 3.2}], "heat_capacity_weighted_anharmonic_linewidth_percent_of_frequency": 2.7, "cubic_forces_at_classical_thermal_displacements_percent_of_harmonic": 21, "four_phonon_percent_of_heat_carrying_phonons_scattering": 9, "tunnelling_percent_of_conductivity": 8}, "structure": {"cell": {"a": 8.061}, "sites": [["Ba", "8c", 0.25, 0.25, 0.25], ["Cr", "4a", 0, 0, 0], ["Ta", "4b", 0.5, 0.5, 0.5], ["O", "24e", 0.2519, 0, 0]], "relaxed_in": "r²SCAN+U (U = 1 eV on Cr)", "starting_structure": "a calculated one from the Alexandria database"}, "ground_state": {"method": "r²SCAN+U", "program": "dft", "energy_above_hull_meV_per_atom": 0, "magnetic_order": "antiferromagnetic"}, "notes_on_the_results": {"notes": ["The forces are those of the antiferromagnetic state that was calculated, at 0 K. Its spins then have less symmetry than the crystal, so the fit averages the force constants over their domains, and misses the harmonic forces by 1.1%. Heat that the spins carry is left out, and so is their scattering of phonons. That scattering would lower the lattice's part, above all where the spins are disordered. In our test at 300 K, MnF₂, MnO and MnTe, and NiO and Fe₂O₃ with a U, came out at 0.7 to 1.4 times their measured conductivities, but Cr₂O₃ at 3.4 times.", "The conductivity would be 10% higher without four-phonon scattering, and unchanged in the relaxation-time approximation.", "Our own correction for the longest sound waves, which phono3py's mesh samples poorly, gives 14% of the conductivity.", "The grains' walls are taken to scatter every phonon. The conductivity in grains includes 0.42 W/(m K) of tunnelling, which was calculated again with the walls' scattering added to the modes' widths.", "Tunnelling isn't calculated again for the mean values without four-phonon scattering and with one isotope of each element, but is held at 0.42 W/(m K).", "By the fitted force constants, the lowest optical mode at Γ is 131 cm⁻¹, with 100% of its kinetic energy on Ba; and the lowest mode of the waves that double the cell, at L, is 91 cm⁻¹, moving the atoms mostly across the wavevector, with 68% of its kinetic energy on Ba and 28% on Ta. A mode can be low because its atoms are heavy, so these shares needn't show which atom is held most loosely.", "A separate calculation of its harmonic spectrum, by frozen waves, found no imaginary mode at its own wavevectors.", "The remaining notes are on the crystal's structure and ground state.", "In rougher runs, whose k-points may differ, another magnetic order lies only 1.8 meV per Cr above the one that is given, and has a gap in r²SCAN+U that is about 0.5 eV wider."]}, "run_times": {"this_property": ["Drawing of randomly displaced supercells: 1 s on 4 vCPUs (AMD EPYC).", "r²SCAN+U single point, 30 runs (spin-polarised): from 13 s (60 atoms, 6 k-points) to 63 s (100 atoms, 2×2×2 k-mesh) on 16 vCPUs, summing to 16 min.", "PBEsol+U single point, 2 runs (20 atoms, spin-polarised): 9 s (36 k-points) and 19 s (150 k-points) on 4 vCPUs (AMD EPYC).", "PBEsol+U relaxation (20 atoms, 36 k-points, spin-polarised, 5 steps): 18 s on 4 vCPUs (AMD EPYC).", "PBEsol+U single point with band energies (20 atoms, 150 k-points, bands at 45 k-points, spin-polarised): 14 s on 16 vCPUs (AMD EPYC).", "PBEsol+U single point with band energies (20 atoms, 150 k-points, bands at 12 k-points, spin-polarised): 24 s on 4 vCPUs (AMD EPYC).", "PBEsol+U DFPT permittivity and Born charges with their ground state (20 atoms, 64 k-points, further k-points of its own for the field's response, spin-polarised): 53 s on 16 vCPUs (AMD EPYC).", "phono3py and FourPhonon, phonon Boltzmann transport with three-phonon scattering and randomly sampled four-phonon processes, after a fit of force constants to given forces (10 atoms, 729 three-phonon q-points): 67 s on 16 vCPUs (AMD EPYC).", "Together these used 5.0 vCPU-hours."]}}